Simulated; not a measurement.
{"formula": "MgSc2Se4", "space_group": "Fd-3m", "property": "point defect", "of": {"defect": "Mg vacancy"}, "method": {"name": "HSE06 supercell at one k-point, with the atoms held where r²SCAN left them after a search in PBEsol, and corrected for its size", "program": "VASP 6.6.1, with our DFT code for the band gap and the permittivities, and pydefect 0.10.1 for the correction"}, "notes": ["At a charge of 0 or above, the vacancy's holes can bond the anions around it in many ways. So further starting structures brought those anions together, or moved one towards the empty site. The most promising new structures, if any, were also relaxed in r²SCAN, and count where it finds them clearly lower. A still lower one isn't ruled out.", "The remaining notes are on the crystal's structure and ground state.", "The gap in r²SCAN is typically 20 to 30% too narrow, by our tests."], "caution": "Some of these results are doubtful; see the notes after them.", "structure": {"origin_choice": 2, "cell": {"a": 11.176}, "sites": [["Mg", "8a", 0.125, 0.125, 0.125], ["Sc", "16d", 0.5, 0.5, 0.5], ["Se", "32e", 0.2575, 0.2575, 0.2575]], "relaxed_in": "r²SCAN", "starting_structure": "a calculated one from the Materials Project"}, "values": {"host_band_gap_eV": 2.03, "stable_charges": [2, -2], "transition_levels": [{"charges": "+2/-2", "above_valence_band_eV": 0.5, "below_conduction_band_eV": 1.53}]}, "ground_state": {"method": "r²SCAN", "program": "our DFT code", "energy_above_hull_meV_per_atom": 0, "magnetic_order": "none"}, "notes_on_the_results": {"notes": ["Charges from +4 to −2 were calculated, in a supercell of 56 atoms whose images lie 11.2 Å apart. There, at one mean-value k-point, away from Γ, VASP relaxed 37 defect structures with PBEsol, and then, with r²SCAN, the best at each charge that the defect held. A relaxation stops, often at its first step in the second functional, once it is predicted to gain under 4 meV more in the first or 8 meV in the second, and that gain is counted. One that runs out of steps may have up to 50 meV left. The size correction (after Kumagai and Oba) uses a static permittivity of 14.6.", "VASP then ran HSE06 on five of the defect's structures and on the perfect cell, with the atoms held. Those are the states that were stable in r²SCAN or might become so, and the hybrid hasn't tested any other charge. The valence-band top is the perfect cell's highest level, moved by r²SCAN's step from its k-point to the true top, and the gap of 2.0 eV is HSE06's by our DFT code.", "As the Fermi level rises through the gap, the defect's charge goes from +2 to −2. (+2/−2) lies 0.50 eV above the valence-band top and 1.53 eV below the conduction-band bottom. It takes more than one electron at once (negative U), and there the charge +1 lies 0.80 eV higher, 0 lies 0.72 eV higher by a hydrogen-like estimate and −1 lies 0.27 eV higher by a hydrogen-like estimate.", "Counting from the valence-band top, the study from r²SCAN's energies, in the same gap, has (+2/−2) at 0.40 eV.", "At a charge of −2, its 4 nearest Se (at first 2.57 Å away) move by under 0.05 Å on average. At a charge of +2, one Se atom nearby moves 3.2 Å, into the empty site, and then has 3 Se at 2.53 Å.", "At a charge of +2 it has in effect become Se on Mg's site beside a vacancy of Se. No barrier to that change was calculated, so a plain vacancy may persist, with other levels. Only the nearest neighbours are listed, so longer bonds may be left out.", "The remaining notes are on the crystal's structure and ground state.", "Learned potentials relaxed some other structures of this formula and put them higher, and DFT didn't calculate them, so one may still be lower."], "on_the_method": {"known_error": "This sort of defect wasn't checked systematically, but donors' levels deeper than 0.1 eV were 0.3 eV from measured ones on average, and anion vacancies' 0.5 eV."}}, "run_times": {"this_property": ["Our DFT code, r²SCAN single point (14 atoms, 3×3×3 k-mesh): 5 s on 4 vCPUs (AMD EPYC 9R45).", "Our DFT code, HSE06 single point (14 atoms, 3×3×3 k-mesh): 29 s on 16 vCPUs (AMD EPYC).", "Our DFT code, r²SCAN single point with band energies (14 atoms, 4×4×4 k-mesh, bands at 4 k-points): 10 s on 4 vCPUs (AMD EPYC).", "Our DFT code, r²SCAN DFPT Γ-point phonons, permittivity and Born charges with their ground state (14 atoms, 4×4×4 k-mesh, further k-points of its own for the field's response): 1.8 min on 4 vCPUs (AMD EPYC 9R45).", "pydefect, finite-size charge corrections, 42 runs: 2 to 3 s each on 4 vCPUs (AMD EPYC), summing to 98 s.", "Its runs, timed or not, include those on the perfect crystal, and the semilocal search for the defect's structures."]}}